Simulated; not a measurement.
{"formula": "Ba5Co5O13F", "space_group": "Cc", "property": "Bader charges", "method": {"name": "r²SCAN+U (U = 2.3 eV on Co), with Bader's analysis of the density", "program": "our DFT code", "known_error": "In our tests on over 100 crystals, our DFT code's and VASP's mean charges of an element differed by 0.01 e in the median, and by about 0.3 e at most, in perchlorates, where our DFT code's match a calculation with all the electrons."}, "notes": ["Sites are numbered by element in the order of the structure's list, and are given only where an element's atoms differ by 0.05 e or more.", "A Bader charge is not an oxidation state: in a salt it's usually smaller, and in an alloy it also counts how the atoms share the space.", "Our own script averages the atoms' charges, and gives any maximum of the density on a bond between two like atoms of a non-metal or metalloid to those atoms.", "The remaining notes are on the crystal's structure and ground state.", "In our tests on oxides, the gap in r²SCAN with a U missed measured ones by 0.5 eV on average, and was about as often too wide as too narrow.", "r²SCAN+U can choose the wrong magnetic order, or give one to a crystal that really has none.", "With a U, an order of the d orbitals can distort a crystal far more than it really does."], "values": {"mean_charges_e": {"Ba": 1.62, "Co": 1.65, "O": -1.19, "F": -0.87}, "charges_of_unlike_sites_e": {"Ba1": 1.65, "Ba2": 1.62, "Ba3": 1.63, "Ba4": 1.6, "Ba5": 1.59, "Co1": 1.57, "Co2": 1.7, "Co3": 1.69, "Co4": 1.69, "Co5": 1.6, "O1": -1.24, "O2": -1.19, "O3": -1.18, "O4": -1.16, "O5": -1.12, "O6": -1.25, "O7": -1.19, "O8": -1.19, "O9": -1.24, "O10": -1.18, "O11": -1.18, "O12": -1.18, "O13": -1.17}, "mean_basin_volumes_Å3": {"Ba": 22.8, "Co": 8.0, "O": 13.2, "F": 18.0}}, "structure": {"cell": {"a": 5.777, "b": 9.884, "c": 24.041, "beta": 90.54}, "sites": [["Ba", "4a", 0, 0.0082, 0], ["Ba", "4a", 0.03, 0.3291, 0.6121], ["Ba", "4a", 0.0393, 0.3403, 0.3829], ["Ba", "4a", 0.0421, 0.3383, 0.2089], ["Ba", "4a", 0.0443, 0.328, 0.7844], ["Co", "4a", 0.0254, 0.3394, 0.0692], ["Co", "4a", 0.0318, 0.0068, 0.142], ["Co", "4a", 0.041, 0.3248, 0.9262], ["Co", "4a", 0.0418, 0.0062, 0.3519], ["Co", "4a", 0.0435, 0.0048, 0.2477], ["O", "4a", 0.0216, 0.1625, 0.0985], ["O", "4a", 0.031, 0.1576, 0.8961], ["O", "4a", 0.042, 0.1418, 0.6964], ["O", "4a", 0.0474, 0.1527, 0.3008], ["O", "4a", 0.106, 0.2964, 0.9968], ["O", "4a", 0.26, 0.0836, 0.5888], ["O", "4a", 0.2655, 0.0799, 0.2004], ["O", "4a", 0.269, 0.07, 0.7969], ["O", "4a", 0.2789, 0.4211, 0.0968], ["O", "4a", 0.2808, 0.0871, 0.408], ["O", "4a", 0.2821, 0.4135, 0.8977], ["O", "4a", 0.3172, 0.4184, 0.7017], ["O", "4a", 0.3205, 0.4285, 0.2951], ["F", "4a", 0.0997, 0.3626, 0.4966]], "relaxed_in": "r²SCAN+U (U = 2.3 eV on Co)", "starting_structure": "a calculated one from the Materials Project"}, "ground_state": {"method": "r²SCAN+U", "program": "our DFT code", "energy_above_hull_meV_per_atom": 13, "magnetic_order": "antiferromagnetic", "kind_of_order_is_decided_in_this_method": false}, "notes_on_the_results": {"notes": ["The remaining notes are on the crystal's structure and ground state.", "The crystal's relaxation began in space group Ama2 with 48 atoms in the primitive cell, and didn't keep that symmetry."]}, "run_times": {"this_property": ["Our DFT code, r²SCAN+U single point with Bader charges (48 atoms, 60 k-points, spin-polarised): 14 min on 16 vCPUs (Intel Xeon)."]}}